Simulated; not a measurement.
{"material": "ZrAs on Si(111)", "family": "metallic compounds on silicon and germanium", "design": {"semiconductor": "Si", "face": "(111)", "contact": "ZrAs"}, "name": "ZrAs on Si(111)", "semiconductor": "Si", "semiconductor_face": "(111)", "contact": "ZrAs", "contact_structure": "relaxed from COD 9008970", "contact_space_group": "P6_3/mmc", "spin": "none, so any magnetic order is left out", "terminating_element": null, "segregated_element": null, "method": "Periodic cells of alternating semiconductor and contact, each with two interfaces and its own orientation of the contact, which takes the strain. The learned potential PET-MAD chose each cell's endings and arrangement. Our DFT code then relaxed all but the semiconductor's middle in r²SCAN (PAW, 480 eV). A barrier joins r²SCAN's Fermi level to the bulk's HSE06 band edges through the electrostatic potential in that middle, with spin–orbit coupling in the valence edge. It and the interface energy are means of the cell's two interfaces. The interface energy is against the bulk semiconductor and the strained contact, whose strain energy is the learned potential's, at the chemical potentials given, which are in the middle of any range that is left free, and against the pure element for any added atoms. That with no reservoir has each cell at the potentials that favour it least, of those that the two crystals allow. A relaxation has settled once its forces are under 0.12 eV/Å and the next step promises under 0.03 eV, or once they are under 0.35 eV/Å and two steps have gained under 0.03 eV.", "check_against_measurements": {"summary": "This method failed its comparison with measurements on such contacts. Against published barriers of 12 compound contacts on Si and Ge, half of them sputtered nitrides and most with one reading, it was 0.30 eV off (root mean square). The difference between two contacts was 0.36 eV off, which is worse than the 0.26 eV of predicting none, and had the right sign in only 7 of 18 pairs that differ by 0.2 eV or more. Three of the nitrides, including the worst miss, had an amorphous layer at the interface, which the calculation lacks, but it fails without them too. SiGe and interface energies are unchecked. So these values are this method's, and aren't known to be a real contact's.", "properties": {}}, "notes": ["with one cell, the barrier is that of the arrangement found, and another search could give a different one", "arsenic's chemical potential is against its layers as r²SCAN relaxed them, which lie much further apart than in grey arsenic", "every interface is clean and at 0 K; the search lets the outer 3 to 4 Å of each crystal mix, which for a reactive metal can take up most or all of the contact, as that may be only 11 Å thick", "the search is short and can miss the lowest arrangement, and the barriers have no image lowering or band bending", "the k-mesh is shifted to leave out the zone's centre, so states at a band's very edge aren't sampled; a negative barrier means that the Fermi level lies in the band, and its size is rough", "VASP supplied the band edges' small steps from the k-mesh to the true extrema, and the spin–orbit shift"], "caution": "Some of these results are doubtful; see the notes after them.", "electron_barrier_eV": -0.01, "hole_barrier_eV": 1.13, "hse06_band_gap_eV": 1.12, "interface_energy_J_per_m2": 0.46, "interface_energy_with_no_reservoir_J_per_m2": 1.3, "values_are": "means over the cells", "cells_without_a_result": 0, "barrier_standard_error_eV": 0.14, "barrier_standard_error_is": "from the 0.14 eV by which such a contact's cells usually scatter", "chemical_potentials_against_the_elements_eV": {"Si": 0.0, "Zr": -1.34, "As": -1.34}, "cells": [{"contact_face": "(0001)", "contact_strains_percent": [0.4, 0.4], "area_angstrom2": 38.4, "formula": "As15Si48Zr18", "electron_barrier_eV": -0.01, "hole_barrier_eV": 1.13, "interface_energy_J_per_m2": 0.46, "k_mesh": [6, 6, 1], "largest_force_eV_per_angstrom": 0.046, "relaxation_settled": true, "thickest_mixed_layer_angstrom": 0.0, "contact_atoms": 33, "contact_atoms_over_3.6_angstrom_from_the_semiconductors": 27, "structure_from_the_learned_potential": {"lattice_angstrom": [[0.0, 6.662, 0.0], [-5.77, -3.331, 0.0], [-1.941, 1.107, 42.514]], "species": ["Zr", "Zr", "Zr", "As", "As", "As", "Zr", "Zr", "Zr", "Si", "Si", "Si", "Si", "Si", "Si", "Si", "Si", "Si", "Si", "Si", "Si", "Si", "Si", "Si", "Si", "Si", "Si", "Si", "Si", "Si", "Si", "Si", "Si", "Si", "Si", "Si", "Si", "Si", "Si", "Si", "Si", "Si", "Si", "Si", "Si", "Si", "Si", "Si", "Si", "Si", "Si", "Si", "Si", "Si", "Si", "Si", "Si", "Zr", "Zr", "Zr", "As", "As", "As", "Zr", "Zr", "Zr", "As", "As", "As", "Zr", "Zr", "Zr", "As", "As", "As", "Zr", "Zr", "Zr", "As", "As", "As"], "cartesian_positions_angstrom": [[-3.842, 2.224, -16.332], [-5.766, -1.107, -16.332], [-1.919, 5.555, -16.332], [-3.841, 4.446, -14.828], [-1.918, 1.114, -14.828], [-5.764, 1.114, -14.828], [-1.917, 3.335, -13.362], [-3.84, 0.004, -13.362], [-5.764, 3.335, -13.362], [-3.836, 2.222, -11.467], [-1.912, 5.553, -11.467], [-5.759, -1.109, -11.468], [-3.835, 0.001, -10.574], [-1.912, 3.332, -10.574], [-5.759, 3.332, -10.574], [-1.918, 3.332, -8.234], [-5.764, 3.329, -8.234], [-3.839, -0.0, -8.233], [-5.764, 1.107, -7.463], [-3.841, 4.44, -7.463], [-1.916, 1.11, -7.463], [-1.923, 1.11, -5.104], [-3.846, -2.221, -5.104], [0.0, 4.442, -5.104], [0.0, 2.221, -4.318], [-1.923, -1.11, -4.318], [-3.846, 2.221, -4.318], [0.0, 2.221, -1.963], [-1.923, -1.11, -1.963], [-3.846, 2.221, -1.963], [-3.846, 0.0, -1.178], [0.0, 6.662, -1.178], [-1.923, 3.331, -1.178], [-3.846, 0.0, 1.178], [0.0, 6.662, 1.178], [-1.923, 3.331, 1.178], [-1.923, 1.11, 1.963], [-3.846, -2.221, 1.963], [0.0, 4.442, 1.963], [-1.923, 1.11, 4.318], [-3.846, -2.221, 4.318], [0.0, 4.442, 4.318], [0.0, 2.221, 5.104], [-1.923, -1.11, 5.104], [-3.846, 2.221, 5.104], [-3.852, 2.216, 7.462], [-1.925, 5.549, 7.462], [-5.774, -1.113, 7.462], [-3.851, -0.004, 8.23], [-1.929, 3.328, 8.23], [-5.774, 3.329, 8.23], [-3.859, -0.001, 10.572], [-1.936, 3.33, 10.572], [-0.013, -0.001, 10.572], [-1.937, 1.109, 11.457], [-3.86, -2.222, 11.457], [-0.014, 4.44, 11.457], [-3.862, -0.002, 13.36], [-1.939, 3.329, 13.36], [-0.016, -0.002, 13.359], [-3.861, 2.22, 14.826], [-0.015, 2.22, 14.826], [-1.938, -1.111, 14.826], [-0.014, 4.442, 16.328], [-3.86, -2.22, 16.328], [-1.937, 1.111, 16.328], [-3.861, -0.001, 18.046], [-0.015, -0.001, 18.046], [-1.938, 3.33, 18.046], [-1.937, 1.112, 19.759], [-3.86, -2.219, 19.759], [-0.014, 4.444, 19.759], [-3.86, 2.221, 21.256], [-0.013, 2.221, 21.256], [-1.937, -1.11, 21.256], [-3.86, -0.001, 22.748], [-0.014, -0.001, 22.748], [-1.937, 3.33, 22.748], [-1.938, 1.107, 24.463], [-3.861, -2.224, 24.463], [-0.015, 4.438, 24.463]]}, "structure_relaxed_in_r2scan": {"lattice_angstrom": [[0.0, 6.662, 0.0], [-5.77, -3.331, 0.0], [-1.926, 1.1, 42.486]], "species": ["Zr", "Zr", "Zr", "As", "As", "As", "Zr", "Zr", "Zr", "Si", "Si", "Si", "Si", "Si", "Si", "Si", "Si", "Si", "Si", "Si", "Si", "Si", "Si", "Si", "Si", "Si", "Si", "Si", "Si", "Si", "Si", "Si", "Si", "Si", "Si", "Si", "Si", "Si", "Si", "Si", "Si", "Si", "Si", "Si", "Si", "Si", "Si", "Si", "Si", "Si", "Si", "Si", "Si", "Si", "Si", "Si", "Si", "Zr", "Zr", "Zr", "As", "As", "As", "Zr", "Zr", "Zr", "As", "As", "As", "Zr", "Zr", "Zr", "As", "As", "As", "Zr", "Zr", "Zr", "As", "As", "As"], "cartesian_positions_angstrom": [[-3.825, 2.214, -16.322], [-5.748, -1.117, -16.322], [-1.902, 5.545, -16.322], [-3.838, 4.442, -14.852], [-1.915, 1.111, -14.852], [-5.762, 1.111, -14.852], [-1.934, 3.342, -13.374], [-3.857, 0.011, -13.374], [-5.78, 3.342, -13.374], [-3.849, 2.227, -11.494], [-1.926, 5.558, -11.494], [-5.772, -1.104, -11.494], [-3.846, 0.005, -10.565], [-1.923, 3.336, -10.565], [-5.769, 3.336, -10.565], [-1.915, 3.329, -8.236], [-5.761, 3.328, -8.236], [-3.837, -0.002, -8.236], [-5.756, 1.104, -7.462], [-3.834, 4.436, -7.462], [-1.91, 1.106, -7.462], [-1.923, 1.11, -5.104], [-3.846, -2.221, -5.104], [0.0, 4.442, -5.104], [0.0, 2.221, -4.318], [-1.923, -1.11, -4.318], [-3.846, 2.221, -4.318], [0.0, 2.221, -1.963], [-1.923, -1.11, -1.963], [-3.846, 2.221, -1.963], [-3.846, 0.0, -1.178], [0.0, 6.662, -1.178], [-1.923, 3.331, -1.178], [-3.846, 0.0, 1.178], [0.0, 6.662, 1.178], [-1.923, 3.331, 1.178], [-1.923, 1.11, 1.963], [-3.846, -2.221, 1.963], [0.0, 4.442, 1.963], [-1.923, 1.11, 4.318], [-3.846, -2.221, 4.318], [0.0, 4.442, 4.318], [0.0, 2.221, 5.104], [-1.923, -1.11, 5.104], [-3.846, 2.221, 5.104], [-3.86, 2.224, 7.463], [-1.936, 5.556, 7.462], [-5.784, -1.106, 7.462], [-3.856, 0.0, 8.237], [-1.934, 3.332, 8.237], [-5.778, 3.333, 8.238], [-3.851, -0.003, 10.567], [-1.928, 3.328, 10.568], [-0.005, -0.003, 10.568], [-1.924, 1.106, 11.497], [-3.848, -2.226, 11.497], [-0.001, 4.436, 11.497], [-3.841, -0.008, 13.378], [-1.918, 3.323, 13.378], [0.005, -0.009, 13.378], [-3.861, 2.223, 14.857], [-0.015, 2.223, 14.857], [-1.938, -1.108, 14.857], [-0.029, 4.452, 16.328], [-3.876, -2.21, 16.328], [-1.952, 1.121, 16.328], [-3.859, 0.001, 18.036], [-0.012, 0.001, 18.036], [-1.936, 3.332, 18.036], [-1.933, 1.109, 19.761], [-3.857, -2.222, 19.761], [-0.01, 4.44, 19.761], [-3.854, 2.218, 21.248], [-0.007, 2.218, 21.248], [-1.93, -1.113, 21.248], [-3.85, -0.005, 22.734], [-0.004, -0.005, 22.734], [-1.927, 3.326, 22.734], [-1.924, 1.104, 24.459], [-3.847, -2.228, 24.459], [-0.0, 4.435, 24.459]]}}], "notes_on_the_results": {"notes": ["at electron barriers under 0.11 eV the Fermi level is inside r²SCAN's own conduction band, whose electrons may hold the barrier up", "the search could add or remove atoms at the chemical potentials given, as if from a reservoir, and the interface energy includes what that gained; had the two crystals been their only source, with pure elements left over, the same cells would give 1.30 J/m², or less if those elements reacted in turn"]}, "run_times": ["structure search with the learned potential PET-MAD, 2 runs (81 to 198 atoms): 685 to 1,462 s each on 16 vCPUs (AMD EPYC).", "r²SCAN relaxation in our DFT code (81 atoms): 43 s on 16 vCPUs (AMD EPYC).", "r²SCAN single point in our DFT code (81 atoms): 228 s on 16 vCPUs (AMD EPYC)."]}